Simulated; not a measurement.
{"property": "XPS core-level shifts at a defect", "host": "α-quartz SiO₂", "formula": "SiO2", "space_group": "P3_221", "defect": "As on a site of Si next to N on a site of O", "symbol": "As_Si–N_O(0)", "charge": 0, "series": ["Core-level shifts of As in α-quartz SiO₂", "Core-level shifts of N in α-quartz SiO₂", "Core-level shifts of the host's atoms around a guest on a site of Si next to N on a site of O in α-quartz SiO₂"], "method": "Every value is calculated by DFT, and not measured, in the plane-wave PAW program VASP 6.6.1. The cell has 144 sites, on a lattice from r²SCAN in our DFT code, with one mean-value k-point, a cutoff of 410 eV and the PAW files As_GW, N, O and Si_GW. The start is the lowest state of this charge in an earlier search of many sites, shapes and spins, in r²SCAN and HSE06. Its relaxation is in the meta-GGA r²SCAN, as a closed shell. That state's bonds, charges and core levels are used to choose at most three atoms, within 5.5 Å of the defect. On that structure, r²SCAN, the screened hybrid HSE06 and the GGA PBEsol give each one's binding energy as the difference of two total energies (ΔSCF), without and with a whole core hole. Its electron leaves the cell, the valence electrons relax, and the atoms and the other core electrons are held. The hole has no spin, and there is no spin–orbit coupling. Such an energy holds a constant of the PAW file, so only its shift is given, from a reference in the same supercell. Our own code aligns each cell with the perfect one by its far atoms' core levels, and takes out the potential of a charged defect's images, as Kumagai and Oba's point charges (Phys. Rev. B 89, 195205) in the crystal's calculated static permittivity. Bader charges are from critic2, with the smooth valence density summed in the whole density's basins, so they can differ from all-electron ones. The warm-ups start from neutral atoms' density, which in a charged cell draws a harmless warning from VASP's mixer (BRMIX).", "definitions": "A positive shift is to a higher binding energy. It's that between two peaks of one sample, with one Fermi level, in the limit of few defects. A defect that moves the Fermi level also moves all the peaks together, which isn't counted. A charged defect's own potential is counted, with no screening by free carriers or by a nearby defect of the other sign. The initial-state part is from the Kohn–Sham core level in the ground state, and the screening part is the rest, which is negative where the electrons screen the hole better than at the reference. The final state is the one that an SCF with a closed shell reached, and there are no satellites, widths or intensities. Few atoms lie beside a dilute defect, so a shift doesn't show that its peak could be seen. A small v is a vacancy.", "lab_check": "This method missed its lab check, whose mark was a mean miss of 25%. On 36 shifts of a host's atom with one or two known bonds changed, r²SCAN's mean miss was 0.63 eV, or 56% of the measured shifts' mean size (59% in HSE06 and 52% in PBEsol). Of the 34 that were measured at 0.3 eV or more, it gave 33 the right sign and 1 almost no shift, but it gave the smaller shift of Si–H in silicon the wrong sign. All are lines of O, C, Si, Ge or As, so no metal's line was checked, and none was measured at a lone defect in a bulk crystal. They are of the same bond at a surface, at an interface or in a film, where its strain, screening and charge differ. Our shift was too large in 13 of the 14 where our defect was charged (mostly O–H), and too small in 15 of the 22 where it was neutral. On 6 shifts between two forms of a guest, mostly in heavily doped or implanted samples, r²SCAN's mean miss was 2.55 eV (89%), with every sign right. Most of that miss is from two shifts in SiO₂ between forms of opposite charge, which it made about 2.5 times too large.", "known_error": "In our tests in r²SCAN, a cell about twice as large moved 35 shifts at 16 charged defects by a mean 0.02 eV (1.5% of their mean size) and at most 0.08, and 12 shifts at 6 neutral ones by a mean 0.04 eV (6%) and at most 0.15, at a deep defect in silicon. A cutoff of 600 eV with harder PAW files for the light elements moved 20 shifts by a mean 0.01 eV (0.7%). Like atoms' core levels in the perfect cells differ by up to 0.04 eV, and mostly by under 0.01, so a shift of under 0.1 eV means little. Searching 61 defects again, with three times the random moves, found a lower state at 7 of their 183 stable charges (4%).", "notes": ["This PAW file for As freezes the shallow 3d shell that holds the hole, which can put its shifts off, above all beside O or F. "], "lines": [{"line": "As 3d", "atom": "As1", "which": "the defect's own As", "neighbours_in_r²SCAN": "1 N at 1.66 Å and 3 O at 1.72 to 1.73 Å", "Bader_charge_in_r²SCAN_e": 2.61, "against": "the line of As_Si(+1) in the same crystal", "shift_eV": {"r²SCAN": -2.47, "HSE06": -2.5, "PBEsol": -2.34}, "agreement_between_methods": "The three methods agree on the sign. They span 0.16 eV, or 7% of their mean size.", "parts_in_r²SCAN_eV": {"initial_state": -2.39, "screening": -0.08}, "alignment_and_images_included_in_r²SCAN_eV": -0.73, "reference_sites_in_r²SCAN": [{"neighbours": "4 O at 1.68 Å", "Bader_charge_e": 2.83}]}, {"line": "N 1s", "atom": "N2", "which": "the defect's own N", "neighbours_in_r²SCAN": "1 As at 1.66 Å and 1 Si at 1.67 Å", "Bader_charge_in_r²SCAN_e": -1.68, "against": "the line of N_O(-1) in the same crystal", "shift_eV": {"r²SCAN": 2.92, "HSE06": 2.96, "PBEsol": 2.83}, "agreement_between_methods": "The three methods agree on the sign. They span 0.13 eV, or 4% of their mean size.", "parts_in_r²SCAN_eV": {"initial_state": 3.13, "screening": -0.21}, "alignment_and_images_included_in_r²SCAN_eV": 0.75, "reference_sites_in_r²SCAN": [{"neighbours": "2 Si at 1.62 Å", "Bader_charge_e": -2.23}]}, {"line": "O 1s", "atom": "O4", "which": "the O whose bonds the defect changes most, or one of several such, which is on or near a site of its own, 1.7 Å from the nearest part of the defect", "neighbours_in_r²SCAN": "1 Si at 1.64 Å and 1 As at 1.72 Å", "Bader_charge_in_r²SCAN_e": -1.37, "against": "the line of O in the perfect crystal", "shift_eV": {"r²SCAN": 0.22, "HSE06": 0.25, "PBEsol": 0.18}, "agreement_between_methods": "The three methods agree on the sign. They span 0.07 eV, or 32% of their mean size.", "parts_in_r²SCAN_eV": {"initial_state": 0.81, "screening": -0.59}, "alignment_and_images_included_in_r²SCAN_eV": 0.01, "reference_sites_in_r²SCAN": [{"neighbours": "2 Si at 1.61 to 1.62 Å", "Bader_charge_e": -1.62}]}], "structure_in_r²SCAN": {"shape": "One As lies on a 4-fold site of Si, with 1 N at 1.66 Å and 3 O at 1.72 to 1.73 Å. One N lies on a 2-fold site of O, with 1 As at 1.66 Å and 1 Si at 1.67 Å. Those two atoms are 1.66 Å apart.", "largest_force_eV_per_Å": 0.02, "triplet_above_the_closed_shell_at_this_structure_and_k_point_eV": 4.93, "nearest_and_most_shifted_atoms": {"columns": "atom, x, y and z (Å from the defect's middle), Bader charge (e), and initial-state shift (eV; As 3d, N 1s, O 1s and Si 2p) from its own site in the perfect crystal, or for one of the defect's own atoms from its reference", "rows": ["As1 0.050 0.528 0.639 +2.61 -2.39", "N2 -0.049 -0.528 -0.639 -1.68 +3.13", "Si3 1.041 -1.701 -1.114 +3.19 -0.52", "O4 1.555 0.940 1.367 -1.37 +0.81", "O5 -0.553 2.085 0.220 -1.37 +0.80", "O6 -0.877 0.096 2.032 -1.38 +0.74", "O7 0.189 -2.936 -1.729 -1.62 -0.30", "O8 2.040 -1.151 -2.285 -1.62 -0.27", "O9 1.985 -2.273 0.090 -1.62 -0.19", "Si10 -1.434 2.596 -1.078 +3.23 +0.23", "O11 -0.950 0.076 -3.562 -1.61 -0.11", "Si12 -2.409 0.324 2.557 +3.23 +0.23", "Si13 2.524 0.320 2.541 +3.23 +0.26", "O14 -2.326 1.410 -1.693 -1.62 +0.09", "Si15 -2.387 0.302 -2.877 +3.23 +0.00", "O16 -2.928 -1.088 -2.266 -1.61 -0.05"]}, "references": {"As_Si(+1)": "One As lies on a 4-fold site of Si, with 4 O at 1.68 Å.", "N_O(-1)": "One N lies on a 2-fold site of O, with 2 Si at 1.62 Å."}, "primitive_cell_Å": ["4.9192 0.0000 0.0000", "-2.4596 4.2602 0.0000", "0.0000 0.0000 5.4160"], "supercell_matrix": [[-2, 1, 0], [-2, -3, 0], [2, 1, 2]], "nearest_image_Å": 13}, "run_times": ["r²SCAN relaxation in VASP, with core levels and a triplet's single point, 2 runs (144 atoms): 1,330 to 1,890 s each on 16 vCPUs (AMD EPYC).", "r²SCAN relaxation of the perfect cell in VASP, with core levels and Bader charges (144 atoms): 271 s on 16 vCPUs (Intel Xeon).", "r²SCAN relaxation in VASP, with core levels, a triplet's single point and Bader charges (144 atoms): 1,133 s on 16 vCPUs (AMD EPYC).", "r²SCAN single point in VASP, and its Bader charges in critic2, 4 runs (144 atoms): 145 to 231 s each on 16 vCPUs (AMD EPYC, Intel Xeon).", "r²SCAN single points without a core hole and with each, in VASP, from a semilocal warm-up, 4 runs (144 atoms): 248 to 1,311 s each on 16 vCPUs (AMD EPYC, Intel Xeon).", "HSE06 single point without a core hole, in VASP, from a semilocal warm-up, 4 runs (144 atoms): 331 to 608 s each on 16 vCPUs (AMD EPYC).", "HSE06 single point with a core hole, in VASP, from a semilocal warm-up, 6 runs (144 atoms): 411 to 1,044 s each on 16 vCPUs (AMD EPYC, Intel Xeon).", "PBEsol single points without a core hole and with each, in VASP, from a semilocal warm-up, 4 runs (144 atoms): 157 to 386 s each on 16 vCPUs (AMD EPYC, Intel Xeon).", "PBEsol single point without a core hole, in VASP, from a semilocal warm-up (144 atoms): 74 s on 16 vCPUs (Intel Xeon)."]}